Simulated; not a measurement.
{"formula": "CaRhGa4", "space_group": "Cmcm", "property": "electric field gradients and quadrupole couplings", "method": {"name": "r²SCAN", "program": "dft", "known_error": "In our tests on 74 crystals, 83 quadrupole couplings of various elements lay typically 10% from the measured ones, and within 25% four times in five, though small ones can be far off."}, "notes": ["The gradients are for atoms at rest. Vzz is the tensor's principal value of largest size. A coupling is the size of eQVzz/h, for the isotope's tabulated quadrupole moment Q (Stone, IAEA, INDC(NDS)-0833, 2021). A site's number counts its element's sites in the structure's order."], "caution": "Some of these results are doubtful; see the notes after them.", "values": {"sites": {"Ca": {"Vzz_1e21_V_per_m2": 1.91, "asymmetry": 0.09, "isotope": "43Ca", "quadrupole_coupling_size_MHz": 1.89, "highest_NQR_line_MHz": 0.404}, "Rh": {"Vzz_1e21_V_per_m2": 3.93, "asymmetry": 0.79}, "Ga1": {"Vzz_1e21_V_per_m2": -5.19, "asymmetry": 0.91, "Vzz_axis": "along b (towards a neighbouring Ga)", "isotope": "69Ga", "quadrupole_coupling_size_MHz": 21.4, "highest_NQR_line_MHz": 12.1}, "Ga2": {"Vzz_1e21_V_per_m2": -11.3, "asymmetry": 0.0, "Vzz_axis": "along b (towards a neighbouring Rh)", "isotope": "69Ga", "quadrupole_coupling_size_MHz": 46.9, "highest_NQR_line_MHz": 23.4}, "Ga3": {"Vzz_1e21_V_per_m2": 5.7, "asymmetry": 0.61, "Vzz_axis": "along b", "isotope": "69Ga", "quadrupole_coupling_size_MHz": 23.6, "highest_NQR_line_MHz": 12.5}}}, "structure": {"cell": {"a": 4.18, "b": 15.68, "c": 6.621}, "sites": [["Ca", "4c", 0, 0.377, 0.25], ["Rh", "4c", 0, 0.7224, 0.25], ["Ga", "4a", 0, 0, 0], ["Ga", "4c", 0, 0.5663, 0.25], ["Ga", "8f", 0, 0.181, 0.0507]], "relaxed_in": "r²SCAN", "starting_structure": "a calculated one from the Alexandria database"}, "ground_state": {"method": "r²SCAN", "program": "dft", "energy_above_hull_meV_per_atom": 73, "magnetic_order": "none"}, "notes_on_the_results": {"notes": ["By Löwdin's projections, Ga1's p orbital along the axis of Vzz holds 0.75 electrons, and the two across it 0.63 each on average; Ga2's p orbital along the axis of Vzz holds 0.79 electrons, and the two across it 0.60 each on average; Ga3's p orbital along the axis of Vzz holds 0.65 electrons, and the two across it 0.74 each on average. These counts move charge from anions to cations, so they compare only between sites with like neighbours, and to about 0.03 electron. In our tests an imbalance of under 0.2 electron followed the gradient poorly.", "At Ca and Rh, a coarser mesh of k-points may change the gradient by up to a quarter, or by 0.04 × 10²¹ V/m² where it is small.", "Where the asymmetry is near 1, Vzz's sign and axis say little.", "The remaining notes are on the crystal's structure and ground state.", "Another structure of this formula, one built by analogy with a form of CaRhIn₄, in space group Pmma, lies 35 meV per atom below the crystal."]}, "run_times": {"this_property": ["r²SCAN single point with electric field gradients (12 atoms, 900 k-points): 11 s on 16 vCPUs (AMD EPYC).", "r²SCAN single point with electric field gradients (12 atoms, 384 k-points): 56 s on 4 vCPUs (Intel Xeon).", "r²SCAN single point (12 atoms, 384 k-points): 73 s on 4 vCPUs (Intel Xeon).", "Together these used 12 vCPU-minutes."]}}